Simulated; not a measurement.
{"formula": "Rb2WF7", "space_group": "Pmn2_1", "property": "effective masses", "method": {"name": "r²SCAN+U without spin–orbit coupling or phonons, as the bare bands' conductivity masses, averaged over each edge's carriers at 300 K", "program": "The DFT code and BoltzTraP2 26.3.1"}, "notes": ["A carrier's mass is the harmonic mean over directions.", "The distance to the next band is the least at one k-point, among the states within 0.1 eV of the edge.", "A density-of-states mass is that of one band with both spins which would hold as many carriers.", "Spin–orbit coupling on its heavy atoms can change the masses markedly.", "The moments are held in their order, which a real crystal may have lost at 300 K. Another order, even of nearly the same energy, can halve or double a heavy mass.", "Values are capped at 50 mₑ. A heavier mass is only rough, and the interpolation's noise can make it far too light.", "These masses can depend strongly on the U, and with the same U two codes differed by a quarter in one of our tests. Real carriers in such a crystal may hop as small polarons, which are left out.", "Coordinates of k are in the reciprocal axes of the conventional cell.", "The remaining notes are on the crystal's structure and ground state.", "The gap in r²SCAN+U may be too narrow, but a U on Mo or W can also open a gap in a crystal that is really a metal.", "The magnetic orders were compared without spin–orbit coupling, which is strong on W, and can change which is lowest.", "r²SCAN+U can choose the wrong magnetic order, or give one to a crystal that really has none.", "A U can give moments to a compound with one d electron that really has none, as it does the metal SrVO₃, and VO₂, whose ions really pair.", "With a U, an order of the d orbitals can distort a crystal far more than it really does."], "caution": "Some of these results are doubtful; see the notes after them.", "structure": {"cell": {"a": 6.018, "b": 10.349, "c": 5.873}, "sites": [["Rb", "2a", 0, 0.0063, 0], ["Rb", "2a", 0, 0.3573, 0.4968], ["W", "2a", 0, 0.7593, 0.5088], ["F", "2a", 0, 0.9499, 0.4941], ["F", "4b", 0.193, 0.6089, 0.5231], ["F", "4b", 0.2098, 0.7976, 0.2631], ["F", "4b", 0.2205, 0.8047, 0.741]], "relaxed_in": "r²SCAN+U (U = 3 eV on W)", "starting_structure": "a guess, made by putting other elements into another crystal's structure, and relaxing or resizing it with learned potentials"}, "values": {"electron_mass_mₑ": "over 50", "electron_masses_by_direction_mₑ": {"along a": 46, "along c": "over 50", "along b": "over 50"}, "electron_density_of_states_mass_mₑ": 19, "effective_density_of_conduction_states_at_300_K_per_cm3": 2.1e+21, "conduction_bottom_at": "zone-boundary point k = (0, 0.5, 0.5)", "distance_to_the_next_conduction_band_of_its_spin_eV": 0.0, "distance_to_the_conduction_bottom_of_the_other_spin_eV": 0.55, "hole_mass_mₑ": 26, "hole_masses_by_direction_mₑ": {"along a": 18, "along c": 18, "along b": "over 50"}, "hole_density_of_states_mass_mₑ": 12, "effective_density_of_valence_states_at_300_K_per_cm3": 1.1e+21, "valence_top_at": "zone-boundary point k = (0.5, 0, 0.5)", "distance_to_the_next_valence_band_of_its_spin_eV": 0.0, "distance_to_the_valence_top_of_the_other_spin_eV": "over 3"}, "ground_state": {"method": "r²SCAN+U", "program": "dft", "energy_above_hull_meV_per_atom": 0, "magnetic_order": "ferromagnetic", "kind_of_order_is_decided_in_this_method": false}, "notes_on_the_results": {"notes": ["Electrons, whose edge lies at the zone-boundary point k = (0, 0.5, 0.5): 46.2 mₑ along a, 120 along c and 870 along b, with a harmonic mean of 95. Their density-of-states mass, that of one band with both spins which would hold as many carriers as all their valleys do, is 19.1 mₑ. Two bands of one spin meet at the edge, to within 5 meV. The other spin's edge lies about 0.55 eV higher.", "Holes, whose edge lies at the zone-boundary point k = (0.5, 0, 0.5): 17.7 mₑ along a, 17.8 along c and 1500 along b, with a harmonic mean of 26.4. Their density-of-states mass, that of one band with both spins which would hold as many carriers as all their valleys do, is 12.5 mₑ. Two bands of one spin meet at the edge, to within 5 meV. The other spin's edge lies about 3.06 eV lower.", "The remaining notes are on the crystal's structure and ground state.", "The crystal's relaxation began in space group Pmmn with 20 atoms in the primitive cell, and didn't keep that symmetry.", "The magnetic order is undecided, since the lowest states are too close to rank with confidence."], "on_the_method": {"known_error": "We have no test on magnets or on bands as narrow as its electrons' and holes', whose masses depend strongly on the functional and the U, and whose real carriers often hop as small polarons."}}, "run_times": {"this_property": ["r²SCAN+U single point with band energies, 5 runs (20 atoms, 96 k-points, spin-polarised): from 34 s (bands at 1 k-point) to 3.5 min (bands at 320 k-points) on 16 vCPUs (Intel Xeon), summing to 8.6 min.", "BoltzTraP2, band interpolation and Boltzmann transport (20 atoms, 4 bands, 36 irreducible k-points): 2 s on 4 vCPUs (Intel Xeon).", "Together these used 2.3 vCPU-hours."]}}